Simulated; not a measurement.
{"formula": "NaTl2PuI6", "space_group": "R3", "property": "magnetic ordering temperature, exchange couplings and magnons", "method": {"name": "r²SCAN+U (U = 1 eV on Pu) fit to collinear orders' energies, with a classical Monte Carlo", "program": "The DFT code and UppASD 6.0.2", "known_error": "Our tests had too few crystals with such spins to give its error."}, "notes": ["These values belong to the calculated collinear order, which may well not be the real one, and another order would have others.", "The couplings are from the energies of collinear orders, with the relaxed crystal held. 10 runs were made, in cells of up to 40 atoms. The k-meshes have 6 to 16 points. The order's distortion, which is averaged out of the structure, is left out of these runs too. It lowers the calculated order, so the model can understate that order's stability and its ordering temperature.", "The remaining notes are on the crystal's structure and ground state.", "r²SCAN+U can choose the wrong magnetic order, or give one to a crystal that really has none."], "caution": "Some of these results are doubtful; see the notes after them.", "values": {"curie_temperature_K": null}, "structure": {"cell": {"a": 8.494, "c": 21.479}, "sites": [["Na", "3a", 0, 0, 0], ["Tl", "3a", 0, 0, 0.2046], ["Tl", "3a", 0, 0, 0.7107], ["Pu", "3a", 0, 0, 0.5044], ["I", "9b", 0.0191, 0.6179, 0.2589], ["I", "9b", 0.0658, 0.3329, 0.0919]], "relaxed_in": "r²SCAN+U (U = 1 eV on Pu)", "starting_structure": "a calculated one from the Alexandria database"}, "ground_state": {"method": "r²SCAN+U", "program": "dft", "energy_above_hull_meV_per_atom": 13, "magnetic_order": "ferromagnetic", "kind_of_order_is_decided_in_this_method": false}, "notes_on_the_results": {"notes": ["The fit is too poor for any of the figures below to be given as a value. Such a misfit comes from couplings of more than two spins, from orbitals that are filled differently in different orders, or from longer couplings than could be fitted.", "They are fitted to E = −Σ J e·e over pairs of unit vectors, so a positive J favours parallel spins. There are 2 couplings, out to 8.7 Å, which take in those of longer bonds. Of the couplings, 1 is too small to tell from none, and taken as none. The fit misses the energies by 0.04 meV per spin, where those energies span 0.09 meV per spin. The spins are Pu 5.0 μB, by the orders' net moments. Spin–orbit coupling is left out, and the functional describes the f moments of Pu badly, so what follows may be far from the truth.", "No coupling reaches 0.01 meV, so its spins are as good as free, and there are no values.", "The remaining notes are on the crystal's structure and ground state.", "The ground state's moments on plutonium are the spins alone, without the orbital moments that spin–orbit coupling brings. The real moments on plutonium, and their order, may be quite different, or they may vanish.", "The magnetic order is undecided, since the lowest states are too close to rank with confidence. The spins lie 8.5 Å or more apart and hardly couple, so they would be paramagnetic at all but the lowest temperatures.", "The gap depends on the order: in r²SCAN+U and on the same k-points, another state, with opposed spins and no net moment, has a gap that is 0.07 eV wider.", "An order of the f orbitals strains the crystal by up to 0.3% and shifts atoms by up to 0.01 Å, which is averaged out in the structure that is given."]}, "run_times": {"this_property": ["r²SCAN+U single point, 8 runs (spin-polarised): from 60 s (20 atoms, 12 k-points) to 4.7 min (40 atoms, 6 k-points) on 16 vCPUs (Intel Xeon), summing to 20 min.", "r²SCAN+U single point, 2 runs (20 atoms, 16 k-points, spin-polarised): 3.4 to 6.2 min each on 4 vCPUs (Intel Xeon).", "Together these used 6.0 vCPU-hours."]}}